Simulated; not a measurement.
{"formula": "Mo2FeB2", "space_group": "P4/mbm", "property": "vacancy", "of": {"defect": "Mo vacancy", "charge": 0}, "method": {"name": "r²SCAN supercell, relaxed in a fixed cell", "program": "dft", "known_error": "In 25 pure metals the vacancy's energy was 0.3 eV from the measured one on average and up to 1.1 eV off; no alloy or metallic compound was checked, and of magnetic compounds only two oxides, whose O vacancies were 0.3 and 0.9 eV too high."}, "notes": ["It is in an antiferromagnetic supercell of 80 atoms that repeats every 10.3 Å.", "In the compound the chemical potential of Mo is at most its element's, and wherever it is lower, the vacancy costs less by as much.", "The remaining notes are on the crystal's structure and ground state.", "r²SCAN can give a metal moments that are too large, or that the real one lacks, and can choose the wrong order."], "caution": "Some of these results are doubtful; see the notes after them.", "values": {"formation_energy_with_its_atom_put_in_its_element_eV": 3.18, "the_same_with_no_atom_moved_eV": 3.4, "element_as": "bcc Mo (space group Im-3m)", "change_of_net_moment_muB": 0.0}, "structure": {"cell": {"a": 5.797, "c": 3.13}, "sites": [["Mo", "4g", 0.1775, 0.6775, 0], ["Fe", "2b", 0, 0, 0.5], ["B", "4h", 0.3889, 0.8889, 0.5]], "relaxed_in": "r²SCAN", "starting_structure": "a calculated one from the Materials Project"}, "ground_state": {"method": "r²SCAN", "program": "dft", "energy_above_hull_meV_per_atom": 0, "magnetic_order": "antiferromagnetic"}, "notes_on_the_results": {"notes": ["The energy with no atom moved is rough, since it adds the gain by relaxing as found on the relaxation's coarser k-points.", "Relaxing moves the nearest atoms: 6 B by 0.05 Å inwards on average; 4 Fe by 0.07 Å inwards.", "The final run's finer k-points raised the vacancy's energy by 0.11 eV, which is included. A learned potential (PET-OMat) gave DFT its first guess, and found no other low minimum by pushing the atoms around this vacancy. The potential also relaxed nearby atoms of other elements into the empty site. Only its lowest result was a further starting structure for DFT, with one Fe moved in from 4.4 Å away, though the nearest Fe lies at 2.6 Å. That gave no clearly lower form. Also relaxed: the same site from a starting structure with another element's atom in the empty site, 0.09 eV higher (its largest move is Fe's 4.33 Å and its shortest new contact is B–Fe at 2.25 Å).", "The remaining notes are on the crystal's structure and ground state.", "Learned potentials relaxed some other structures of this formula and put them higher, and DFT didn't calculate them, so one may still be lower."]}, "run_times": {"this_property": ["The learned potential PET-OMat, relaxations of a supercell with a vacancy (79 atoms, 1 defect position): 42 s on 16 vCPUs (AMD EPYC).", "r²SCAN relaxation in a fixed cell, 2 runs (3×3×3 k-mesh, spin-polarised): 94 s (80 atoms, 4 steps) and 2.2 min (79 atoms, 5 steps) on 16 vCPUs (AMD EPYC).", "r²SCAN single point, 3 runs (spin-polarised): from 27 s (20 atoms, 768 k-points) to 8.4 min (79 atoms, 192 k-points) on 16 vCPUs (AMD EPYC), summing to 11 min.", "r²SCAN single point (20 atoms, 108 k-points, spin-polarised): 25 s on 4 vCPUs (AMD EPYC).", "r²SCAN relaxation in a fixed cell, 2 runs (79 atoms, 3×3×3 k-mesh, spin-polarised, 5 steps): 3.0 to 3.7 min each on 16 vCPUs (Intel Xeon).", "r²SCAN single point (79 atoms, 3×3×3 k-mesh, spin-polarised): 3.4 min on 16 vCPUs (Intel Xeon).", "r²SCAN single point (79 atoms, 192 k-points, spin-polarised): 14 min on 32 vCPUs (Intel Xeon).", "Together these used 14 vCPU-hours.", "Its runs, timed or not, include those on the perfect crystal, but not any shared ones behind its element's energy.", "Besides those, the learned potential PET-OMat, relaxations with an atom of another element moved into the empty site: 7 min on 16 vCPUs (Intel Xeon), for 64 vacancies at once."]}}